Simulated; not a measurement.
{"property": "adsorption energy", "adsorbate": "O3", "adsorbate_name": "ozone", "adsorbate_formula": "O3", "surface": "TiN(111), with a full layer of O in the places of the next N, and H on one O in three", "series": ["Adsorption of oxidants on TiN(111), with a full layer of O in the places of the next N, and H on one O in three, changing the oxidant", "Adsorption of O3 on the metals, nitrides and oxides that meet in selective deposition, changing the surface", "Adsorption of O3 on TiN(111), changing how the surface is ended"], "definition": "The energy of the slab with one adsorbate, less those of the relaxed clean slab and the free adsorbate, so that a negative one means binding. It has no zero-point, thermal or spin–orbit term.", "method": "Plane-wave PAW DFT, with a dipole correction and Gaussian smearing of 0.2 eV, extrapolated to none. r²SCAN+rVV10 relaxed the slabs at a cutoff of 570 eV with a shifted 2×2 mesh, and their energies are single points with a shifted 3×3 mesh. rev-vdW-DF2 and vdW-DF2 each relaxed the lowest structure and its references again, with no search of its own (so a looser form may be lower in it) and with the slab scaled to its own lattice, at 510 eV (570 for vdW-DF2). The free adsorbate is in a box, at Γ with 0.01 eV of smearing. The DFT code's cutoffs are the middle of a smooth edge, and its single points have its search for lower electronic states. The slab's runs have no spin.", "slab": "The slab was cut from the bulk crystal, with 7 atomic layers, of which 4 are Ti. The lowest 3 are held at the bulk's places. A held layer of O covers its back. Its cell has 48 Ti, 36 N, 24 O and 4 H, and one adsorbate on one side, which is 1.08 per nm².", "search": "The learned potential PET-MAD with D3 and another learned potential proposed poses from 208 starts and 24 further moves. DFT took a few steps in 10 trials, and went on to relax 4. The search was for the whole molecule, and didn't look for its reactions, whose products may lie much lower. Starts were put in contact, so a barrier may lie between the gas and a structure here.", "known_errors": "This sort of face wasn't checked against measurements. On others r²SCAN+rVV10 mostly bound small adsorbates too strongly, with mean errors of 23% for atoms, radicals and CO on bare metals, 31% for other molecules there and 41% on bare conducting compounds. Against the RPA on its own structures, on Cu, Ru, Mo and TiN, r²SCAN+rVV10 bound molecules more strongly by 0.42 eV on average (44%, in 38 cases), and atoms and radicals by 0.45 eV (12%, in 17). rev-vdW-DF2 did so by 21% and 13%. In 70 random cases, two searches that were at least as thorough as this one differed by over 0.05 eV in five (by up to 1.2 eV, or about 50%), and in a sixth only one of them found a minimum with the molecule whole. So a lower structure is missed in a few per cent or more. In 25 cases, 1.3 to 2 times the area moved the energy by 0.02 eV on average (1%), and 0.19 at most. On ten metallic faces two more held layers moved CO's and O's energies by 0.06 eV on average (2%), and by 0.13 at most.", "notes": ["The full, ordered layer is an idealised ending."], "adsorption_energy_eV": {"r²SCAN+rVV10": -3.77, "rev-vdW-DF2": -3.22, "vdW-DF2": -4.14}, "agreement": "The 3 functionals agree on the sign. They span 0.92 eV, or 24% of r²SCAN+rVV10's value.", "lower_product_from_another_start": {"about": "So in r²SCAN+rVV10 the whole adsorbate is at best metastable. The barrier to this wasn't calculated and may be high, and other products may lie lower.", "binding": "It is split into O (bonded to the surface's Ti) and O2 (bonded to the surface's Ti). Within the adsorbate 1 O–O bond opened. Within the slab 6 Ti–N and 2 Ti–O bonds opened.", "energy_from_the_same_zero_eV": {"r²SCAN+rVV10": -7.6, "rev-vdW-DF2": -6.71, "vdW-DF2": -8.68}}, "in_r²SCAN+rVV10": {"geometry": {"about": "A bond here is a distance within 0.4 Å of the sum of two covalent radii, or 0.3 Å with H.", "binding": "3 of its O are each bonded to 1 Ti of the surface. It accepts 1 hydrogen bond. Within the slab 3 Ti–N bonds opened.", "bonds_to_the_surface": {"adsorbate O (which had bonds to 1 O) to surface Ti (which had 3 N and 3 O among its neighbours)": {"ang": [1.91, 1.91], "bond_index_ICOBI": [0.72, 0.73]}, "adsorbate O (which had bonds to 2 O) to surface Ti (which had 3 N and 3 O among its neighbours)": {"ang": [1.99], "bond_index_ICOBI": [0.44]}}, "hydrogen_bonds_ang": [{"surface O–H···O": 2.25}], "height_of_its_lowest_O_over_the_outermost_O_ang": 2.31, "its_most_changed_bonds_free_and_adsorbed_ang": {"O–O": [[1.257, 1.465], [1.257, 1.444]]}, "angles_free_and_adsorbed_deg": {"at its bonded O": [[118.2], [104.6]]}, "largest_move_in_the_slab_but_for_H_ang": {"Ti": 2.04}, "shortest_distance_to_its_periodic_images_ang": 8.19}, "parts_of_the_energy_eV": {"straining_the_slab": 3.57, "straining_the_adsorbate": 1.59, "joining_the_two_in_those_shapes": -8.93}, "rVV10's_term_within_the_whole_eV": -0.05, "bader_charges_e": {"net_on_the_adsorbate's_atoms": -1.13, "at_its_closest_bonds_before_and_after": {"adsorbate O (which had bonds to 1 O)": [-0.12, -0.51], "adsorbate O (which had bonds to 2 O)": [0.23, -0.11], "surface Ti (which had 3 N and 3 O among its neighbours)": [1.99, 2.24]}}, "dipole_of_the_free_adsorbate_debye": 0.65, "work_function_clean_and_covered_eV": [3.53, 4.55], "d_band_centre_of_the_clean_site_from_the_fermi_level_eV": {"Ti": 0.76}, "vibrations": {"about": "Harmonic and unscaled. The slab is fixed but for atoms bonded to the adsorbate (unless 6.5 or more times as heavy as their partner), so some modes are partly the slab's. The zero-point change is with all of it fixed. The adsorbed list has only modes with over 12% of their kinetic energy on the adsorbate. Modes against the surface are rough, and those under 100 cm⁻¹ aren't listed.", "free_per_cm": [1244, 1152, 749], "adsorbed_per_cm": [918, 733, 658, 535, 464, 413, 321, 258, 193, 131, 100], "change_of_zero_point_energy_on_adsorption_eV": 0.04}, "other_relaxed_structures": [{"binding": "2 of its O are each bonded to 1 Ti of the surface. Within the slab 3 Ti–N bonds opened.", "closest_bonds": ["adsorbate O (which had bonds to 1 O) to surface Ti (which had 3 N and 3 O among its neighbours), 1.87 Å", "adsorbate O (which had bonds to 1 O) to surface Ti (which had 3 N and 3 O among its neighbours), 1.90 Å"], "energy_from_the_same_zero_eV": -3.57}], "structure": {"about": "In Å, from the slab's nearest atom, with z along the outward normal.", "cell_ang": [[10.347, 0.0, 0.0], [-5.174, 8.961, 0.0], [0.0, 0.0, 27.0]], "adsorbate": ["O -1.28 -0.45 1.35", "O -0.45 0.67 1.82", "O 0.91 0.19 1.67"], "nearest_atoms_of_the_slab": ["Ti 0.00 0.00 0.00", "H -3.08 -0.07 0.06", "H 2.57 -0.04 0.02", "O -0.58 -1.53 -0.95", "O 2.00 -0.08 -0.77", "O -0.62 1.47 -0.92", "O -3.19 -0.05 -0.90", "Ti -2.25 -1.56 -2.07", "O 1.98 2.93 -1.02", "O -3.19 -3.03 -1.04", "N 1.14 1.47 -3.25", "N -1.53 -0.05 -3.27", "N 1.15 -1.58 -3.26"]}}, "as_the_other_functionals_relaxed_it": {"rev-vdW-DF2": {"lattice_longer_by_percent": 0.1, "bond_from_its_O_to_Ti_ang": 1.93}, "vdW-DF2": {"lattice_longer_by_percent": 2.5, "binding": "3 of its O are each bonded to 1 Ti of the surface. Within the slab 3 Ti–N bonds opened.", "bond_from_its_O_to_Ti_ang": 1.95}}, "orbital_levels_from_the_vacuum_eV": {"about": "An empty level within 1.2 eV of the vacuum is left out.", "r²SCAN+rVV10": {"free_adsorbate": {"highest_filled": -8.2, "lowest_empty": -6.0}}}, "runs_below": "They are those on the slab with its adsorbate, and any that ran out of memory. The references' had like inputs, and are left out with their warnings. The first steps were stopped after six on purpose, which the DFT code can call a failure.", "run_times": ["relaxations with a learned potential, and not DFT (115 atoms): 41 s on one shared H100.", "search for poses with the learned potential PET-MAD-S 1.6.0 and D3 (115 atoms): 921 s on 16 vCPUs (AMD EPYC).", "r²SCAN+rVV10 first steps from several poses in the DFT code, 3 runs (115 atoms): 483 to 668 s each on 8 vCPUs (AMD EPYC).", "r²SCAN+rVV10 relaxation, 3 runs (115 atoms): 103 to 292 s each on 8 vCPUs (AMD EPYC).", "r²SCAN+rVV10 forces at displaced structures, for vibrations, in the DFT code (115 atoms): 1,857 s on 8 vCPUs (Intel Xeon).", "r²SCAN+rVV10 single point, 3 runs (115 atoms): 495 to 840 s each on 8 vCPUs (AMD EPYC, Intel Xeon).", "rev-vdW-DF2 relaxation, 2 runs (115 atoms): 114 to 139 s each on 8 vCPUs (AMD EPYC).", "rev-vdW-DF2 single point, 2 runs (115 atoms): 143 to 218 s each on 8 vCPUs (AMD EPYC).", "vdW-DF2 relaxation, 2 runs (115 atoms): 154 to 228 s each on 8 vCPUs (AMD EPYC).", "vdW-DF2 single point, 2 runs (115 atoms): 181 to 186 s each on 8 vCPUs (AMD EPYC)."]}